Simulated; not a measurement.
{"formula": "MnRhPt2", "space_group": "P4/mmm", "property": "Bader charges", "method": {"name": "r²SCAN, with Bader's analysis of the density", "program": "our DFT code", "known_error": "In our tests on over 100 crystals, our DFT code's and VASP's mean charges of an element differed by 0.01 e in the median, and by about 0.3 e at most, in perchlorates, where our DFT code's match a calculation with all the electrons."}, "notes": ["A Bader charge is not an oxidation state: in a salt it's usually smaller, and in an alloy it also counts how the atoms share the space.", "Our own script averages the atoms' charges, and gives any maximum of the density on a bond between two like atoms of a non-metal or metalloid to those atoms.", "Electrons between the atoms, as in an electride, count as an atom's unless the density has a maximum there.", "The values leave out spin–orbit coupling.", "The remaining notes are on the crystal's structure and ground state.", "r²SCAN can give a metal moments that are too large, or that the real one lacks, and can choose the wrong order."], "structure": {"cell": {"a": 3.858, "c": 3.909}, "sites": [["Mn", "1a", 0, 0, 0], ["Rh", "1c", 0.5, 0.5, 0], ["Pt", "2e", 0, 0.5, 0.5]], "relaxed_in": "r²SCAN", "starting_structure": "a calculated one from the Open Quantum Materials Database"}, "values": {"mean_charges_e": {"Mn": 1.07, "Rh": -0.08, "Pt": -0.49}, "mean_basin_volumes_Å3": {"Mn": 9.6, "Rh": 14.7, "Pt": 16.9}}, "ground_state": {"method": "r²SCAN", "program": "our DFT code", "energy_above_hull_meV_per_atom": 10, "magnetic_order": "antiferromagnetic"}, "run_times": {"this_property": ["Our DFT code, r²SCAN single point with Bader charges (8 atoms, 810 k-points, spin-polarised): 43 s on 4 vCPUs (AMD EPYC)."]}}